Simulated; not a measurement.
{"formula": "Nb4WMn5", "space_group": "P4/mmm", "property": "relaxed structure and formation energy", "method": {"name": "r²SCAN", "program": "dft", "known_error": "On alloys and other crystals with few anions or none in our tests, it missed measured formation enthalpies by 0.05 eV per atom and volumes by 1.5% on average. Its competing phases and elements may have used any of our builds. Put on one zero, their energies agreed within 0.13 meV per atom in nine of ten, but about one magnetic run in fifty ended in another state."}, "notes": ["A learned potential took the relaxation's first steps, and DFT finished it. No distortion of lower symmetry was looked for, except any that an order of spins or orbitals brings, so the crystal may be unstable against one.", "In our tests the cohesive energies of 22 transition metals missed by 0.4 eV per atom on average, and a compound carries its elements' errors in proportion.", "The states at the Fermi level are averaged over about 0.1 eV.", "A label such as Nb1 counts that element's sites, in the structure's order.", "The formation energy is relative to bcc Nb, bcc W and antiferromagnetic δ-Mn (lower in r²SCAN than its usual form).", "Our list of phases has no other structure of this formula, so none was compared."], "structure": {"cell": {"a": 3.033, "c": 15.207}, "sites": [["Nb", "2g", 0, 0, 0.1993], ["Nb", "2g", 0, 0, 0.3997], ["W", "1a", 0, 0, 0], ["Mn", "1d", 0.5, 0.5, 0.5], ["Mn", "2h", 0.5, 0.5, 0.0953], ["Mn", "2h", 0.5, 0.5, 0.2977]], "relaxed_in": "r²SCAN", "before_relaxation": {"source": "a calculated one from the Alexandria database", "space_group": "P4/mmm", "cell": {"a": 3.052, "c": 15.31}, "sites": [["Nb", "2g", 0, 0, 0.1995], ["Nb", "2g", 0, 0, 0.3997], ["W", "1a", 0, 0, 0], ["Mn", "1d", 0.5, 0.5, 0.5], ["Mn", "2h", 0.5, 0.5, 0.0952], ["Mn", "2h", 0.5, 0.5, 0.298]]}}, "values": {"formation_energy_eV_per_atom": 0.075, "energy_above_hull_meV_per_atom": 128, "cohesive_energy_eV_per_atom": 4.91, "band_gap_eV": 0.0, "states_at_fermi_level_per_eV_per_atom": 0.37, "unenhanced_sommerfeld_coefficient_mJ_per_K2_per_mol_of_atoms": 0.88, "density_g_per_cm3": 9.85, "volume_Å3_per_atom": 13.99, "magnetic_order": "none", "formation_energy_with_spin_orbit_eV_per_atom": 0.075, "band_gap_with_spin_orbit_eV": 0.0, "states_at_fermi_level_with_spin_orbit_per_eV_per_atom": 0.38, "dimensions_of_bonding": 3, "is_polar": false, "nearest_neighbours_Å": {"W–Mn": 2.59, "Nb–Mn": 2.62}, "neighbours": {"Nb1": "8 Mn (4 at 2.62 and 4 at 2.66 Å), 1 W at 3.03 Å and 5 Nb (4 at 3.03 and 1 at 3.05 Å)", "Nb2": "8 Mn (4 at 2.63 and 4 at 2.65 Å) and 6 Nb (4 at 3.03 and 2 at 3.05 Å)", "W": "8 Mn at 2.59 Å, 2 Nb at 3.03 Å and 4 W at 3.03 Å", "Mn1": "8 Nb at 2.63 Å and 6 Mn (4 at 3.03 and 2 at 3.08 Å)", "Mn2": "4 W at 2.59 Å, 4 Nb at 2.66 Å and 6 Mn (1 at 2.90, 4 at 3.03 and 1 at 3.08 Å)", "Mn3": "8 Nb (4 at 2.62 and 4 at 2.65 Å) and 6 Mn (4 at 3.03 and 2 at 3.08 Å)"}, "lowest_mixture_of_other_formulas": [{"formula": "NbMn2", "space_group": "P6_3/mmc", "share_of_atoms": 0.75, "formation_energy_eV_per_atom": -0.055, "structure_is_from": "the Materials Project"}, {"formula": "NbW", "space_group": "Fd-3m", "share_of_atoms": 0.2, "formation_energy_eV_per_atom": -0.058, "structure_is_from": "OQMD"}, {"formula": "Nb", "share_of_atoms": 0.05}], "energy_above_that_mixture_meV_per_atom": 128}, "notes_on_the_results": {"notes": ["The values with spin–orbit coupling rest on a further run, with no atom moved. All the others leave it out. The coupling's change in the states at the Fermi level is only rough, above all near a band's edge, since its tetrahedra aren't corrected for the bands' curvature.", "The hull is built from a list of measured and predicted phases of these elements, in the same method. Most of those were relaxed by a learned potential and then loosely by DFT, which in a few left the potential's cell as it was. Where a further search of such a phase's structure and magnetic order ended lower and lowers the hull, that result counts.", "This is the lowest state found from 17 collinear starts. With the two compared states relaxed and with the full k-points, this state lies 109 meV per magnetic atom below the state whose large Mn spins are parallel. The atoms that count as magnetic here are 2/5 of the Mn."]}, "run_times": {"relaxation_and_ground_state": ["The learned potential PET-OMat, first guess at the structure, which DFT may not use (10 atoms): 9 s on 4 vCPUs (AMD EPYC).", "r²SCAN single point, 21 runs: from 11 s (10 atoms, 256 k-points, spin-polarised, light settings) to 53 s (20 atoms, 128 k-points, spin-polarised, light settings) on 4 vCPUs (AMD EPYC), summing to 10 min.", "r²SCAN single point, 6 runs (spin-polarised): from 11 s to 27 s (both of those: 20 atoms, 128 k-points, light settings) on 16 vCPUs (AMD EPYC), summing to 2.0 min.", "r²SCAN relaxation (10 atoms, 288 k-points, 5 steps): 26 s on 4 vCPUs (AMD EPYC).", "r²SCAN relaxation, 4 runs: from 11 s (10 atoms, 676 k-points, 3 steps) to 47 s (20 atoms, 144 k-points, spin-polarised, 7 steps) on 16 vCPUs (AMD EPYC), summing to 2.3 min.", "r²SCAN single point (10 atoms, 256 k-points, spin-polarised, light settings): 45 s on 4 vCPUs (AMD EPYC).", "r²SCAN single point with band energies (10 atoms, 324 k-points, bands at 162 k-points): 10 s on 16 vCPUs (AMD EPYC).", "r²SCAN single point with density of states (10 atoms, 162 k-points, 1,296-point k-mesh for the density of states): 18 s on 4 vCPUs (AMD EPYC).", "r²SCAN+SOC single point with density of states (10 atoms, 162 k-points, 1,296-point k-mesh for the density of states): 25 s on 16 vCPUs (AMD EPYC).", "Together these used 2.1 vCPU-hours."]}}